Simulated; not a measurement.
{"formula": "RuBi4Cl2", "space_group": "I4/m", "property": "Mössbauer parameters", "of": {"nucleus": "99Ru"}, "method": {"name": "r²SCAN+rVV10", "program": "dft", "known_error": "In our tests its isomer shifts missed 11 measured ones by 0.06 mm/s on average, of a range of 1.9."}, "notes": ["The parameters are for atoms at rest. Velocities are for the γ ray of 89.4 keV. The coupling is eQVzz, for the excited level's tabulated quadrupole moment Q of +231 mb (Stone, IAEA, INDC(NDS)-0833, 2021).", "The isomer shift is against Ru metal, from the density at the nucleus by a straight line that is fitted to the measured shifts of 11 sites. Four of those are complex ions, which we calculated in salts of our own choice. We haven't compared this nucleus's calculated couplings with measured ones.", "Spin–orbit coupling is left out, which can move the gradients at and beside Bi. In our tests it moved some heavy elements' by next to nothing, and Bi's in Bi₂Se₃ by over half.", "The remaining notes are on the crystal's structure and ground state.", "The ground state's two gaps alone don't show whether spin–orbit coupling has inverted the bands.", "Without spin–orbit coupling, the gap in r²SCAN+rVV10 of a compound of Pb, Bi or Po can be far wider than the real one, as it is in PbTe and Bi₂Te₃."], "caution": "The crystal's structure or ground state is in some doubt; see the notes after the results.", "structure": {"cell": {"a": 11.086, "c": 6.759}, "sites": [["Ru", "4e", 0, 0, 0.209], ["Bi", "8h", 0.1133, 0.1821, 0], ["Bi", "8h", 0.3116, 0.4604, 0], ["Cl", "8h", 0.0803, 0.6519, 0]], "relaxed_in": "r²SCAN+rVV10", "starting_structure": "a calculated one, made by putting other elements into a structure from the Materials Project or the Crystallography Open Database and relaxing it with the learned potential PET-OMat"}, "values": {"sites": {"Ru": {"isomer_shift_mm_per_s": -0.55, "quadrupole_coupling_mm_per_s": -0.29, "Vzz_1e21_V_per_m2": -3.72, "asymmetry": 0, "Vzz_axis": "along c (towards a neighbouring Ru)"}}}, "ground_state": {"method": "r²SCAN+rVV10", "program": "dft", "energy_above_hull_meV_per_atom": 6, "magnetic_order": "none"}, "notes_on_the_results": {"notes": ["By Löwdin's projections, Ru's d orbitals hold 7.55 electrons, and dxy + dx²−y² − (dxz + dyz)/2 − dz² is +0.04, with z along the axis of Vzz. These counts move charge from anions to cations, so they compare only between sites with like neighbours, and to about 0.03 electron. A positive imbalance makes Vzz more positive, but uneven p orbitals, which aren't counted, often outweigh it.", "The remaining notes are on the crystal's structure and ground state.", "The crystal's relaxation moved far from the starting structure.", "The crystal's strongest bonds, judged by their lengths, formed chains before its relaxation, and now form a three-dimensional network.", "The crystal lies 6 meV per atom above another structure of this formula, one built by analogy with a form of RuBi₄I₂, in space group P-1."]}, "run_times": {"this_property": ["r²SCAN+rVV10 single point with electric field gradients (14 atoms, 96 k-points): 50 s on 4 vCPUs (Intel Xeon).", "r²SCAN+rVV10 single point (14 atoms, 96 k-points): 64 s on 4 vCPUs (Intel Xeon).", "Together these used 7.6 vCPU-minutes."]}}